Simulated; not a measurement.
{"formula": "GaN", "space_group": "P6_3mc", "property": "the gap and the moments in a hybrid functional", "method": {"name": "a hybrid functional, starting from the crystal as relaxed in r²SCAN", "program": "dft", "settings": {"hybrid": "B3LYP"}, "run_in": "B3LYP", "as_run": ["The DFT code calculated the crystal as relaxed in r²SCAN, with no atom moved, in B3LYP, which has 20% exact exchange at every range, with parameters fitted to molecules."], "in_general": "Bands and any moments are made self-consistent in the hybrid from the ground state's magnetic order, with atoms held and without spin–orbit coupling. The less a crystal screens, the more exact exchange it needs. In our tests against 125 nonmagnetic solids' measured gaps, HSE06 was mostly nearer where PBE0 gave under 5 eV, which averaged 0.5 too wide. PBE0 was nearer above. Beyond 6.5 eV both fell short. The DFT code gives the levels and the moments, and our own scripts find the band edges among them."}, "notes": ["The DFT code calculated the crystal as relaxed in r²SCAN, with no atom moved, in B3LYP, which has 20% exact exchange at every range, with parameters fitted to molecules."], "values": {"band_gap_by_B3LYP_in_eV": 3.61}, "structure": {"cell": {"a": 3.183, "c": 5.183}, "sites": [["Ga", "2b", "1/3", "2/3", 0], ["N", "2b", "1/3", "2/3", 0.3769]], "relaxed_in": "r²SCAN", "starting_structure": "a calculated one from the Materials Project"}, "notes_on_the_results": {"notes": ["Band gap (B3LYP): 3.61 eV, direct, at Γ. r²SCAN's own gap is 2.35 eV, and direct."]}, "run_times": {"this_calculation": ["B3LYP single point (4 atoms, 245 k-points): 5 s on 16 vCPUs (Intel Xeon)."]}}